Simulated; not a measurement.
{"formula": "Hf3In", "space_group": "Pm-3m", "property": "phonon-limited electrical resistivity", "method": {"name": "Harmonic phonons and their coupling to the electrons by linear response in r²SCAN, without spin–orbit coupling, and then the Boltzmann equation, whose result our own script scales to the converged plasma energy", "program": "dft", "known_error": "In our tests it gave 0.35 to 1.6 times the measured resistivities of 37 compounds, and typically 0.85 times."}, "notes": ["The mesh of phonons stands for a supercell 13 Å wide. The electrons' smearing of 0.4 eV, with which the phonons were calculated, can hide a weak charge-density wave. For the sums over the Fermi surface, the phonons and their coupling were interpolated onto a much denser mesh.", "The wire is a square one along an edge of the cubic cell, whose walls scatter every electron diffusely. Wires in other directions may differ: in our two tests on cubic metals, they gave up to 7% more in NiAl, and about twice as much in ReO₃.", "In our tests on 20 superconductors, λ in r²SCAN was typically 1.5 times the value inferred from experiment."], "caution": "Some of these results are doubtful; see the notes after them.", "values": {"resistivity_300K_microohm_cm": 35, "resistivity_rise_300K_percent_per_K": 0.35, "resistivity_77K_microohm_cm": 6.6, "resistivity_of_8nm_wire_along_best_of_three_axes_300K_microohm_cm": 52, "current_weighted_mean_free_path_300K_nm": 4.6, "drude_lifetime_300K_fs": 11, "electronic_thermal_conductivity_by_wiedemann_franz_300K_W_per_m_K": 21, "plasma_energy_eV": 3.6, "root_mean_square_fermi_speed_1e6_m_per_s": 0.39, "states_of_both_spins_at_fermi_level_per_eV_per_atom": 0.71, "electron_phonon_coupling_lambda": 0.38, "transport_electron_phonon_coupling": 0.39, "phonon_energy_below_which_half_of_the_transport_coupling_lies_meV": 13, "phonon_energy_below_which_half_of_the_resistivity_at_77K_lies_meV": 12}, "structure": {"cell": {"a": 4.413}, "sites": [["Hf", "3c", 0, 0.5, 0.5], ["In", "1a", 0, 0, 0]], "relaxed_in": "r²SCAN", "starting_structure": "a calculated one from the Alexandria database"}, "ground_state": {"method": "r²SCAN", "program": "dft", "energy_above_hull_meV_per_atom": 0, "magnetic_order": "none"}, "notes_on_the_results": {"notes": ["In μΩ cm, the resistivity is 1207 times the transport coupling, λ_tr, over the square of the plasma energy in eV, times 0.98 for how fully 300 K excites the phonons, and times 0.98 for the rest: the current favours the states that scatter least, and the bands change within kT of the Fermi level. The rise with temperature and the value at 77 K are by Ziman's formula, which at 77 K lay 10 to 80% above the full Boltzmann equation in our tests.", "The mean free path isn't scaled to the converged plasma energy, and its convergence with the mesh for the Fermi surface wasn't checked. With an eighth of the points on the mesh for the Fermi surface, the resistivity comes out within 1%, and the wire's differs by under 1%. The full mesh's density of states is within 3% of the converged one. The phonons' own mesh wasn't refined. The phonons were calculated directly at none of the wavevectors that would double the primitive cell, so an instability there could be missed."]}, "run_times": {"this_property": ["r²SCAN single point (4 atoms, 5×5×5 k-mesh): 3 s on 4 vCPUs (Intel Xeon).", "r²SCAN relaxation, 2 runs (4 atoms, 2 steps): 7 s (500 k-points) and 17 s (2,916 k-points) on 4 vCPUs (Intel Xeon).", "r²SCAN DFPT electron–phonon coupling with its ground state, Boltzmann resistivity and Eliashberg equations (4 atoms, 9×9×9 k-mesh, 3×3×3 q-mesh, 20×20×20 fine k- and q-mesh): 4.1 min on 16 vCPUs (Intel Xeon).", "Together these used 68 vCPU-minutes."]}}